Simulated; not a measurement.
{"formula": "Ta3Mo13", "space_group": "Amm2", "property": "orbital make-up of the electronic states", "method": {"name": "r²SCAN, with Löwdin's projections of the states", "program": "our DFT code", "known_error": "In our tests on 61 crystals, our DFT code and VASP agreed within 0.05 eV on a centre and 1 point on a share nine times in ten, but another choice of orbitals often changes a share by 10 to 60% of itself, and typically moves a centre by 0.1 eV, or by 0.3 for an early metal's d and 0.7 for a metal's p."}, "notes": ["Our DFT code projects the states on free atoms' orbitals, made orthogonal by Löwdin's method, and our own script averages over energy, so counts and shares are approximate.", "A shell's centre is the mean energy of the middle 80% of its filled states, over all its element's atoms, and its marks are the means around their 10% and 90% points. Its count includes its share of the bonds, so a formally empty shell has one too.", "Energies are from the Fermi level, and states are counted down to −17 eV. A shell may have gaps between its marks, so its centre is a mean and needn't be a level. Weight in a distant band can pull a mark far out, and the centre too.", "Densities of states are of both spins, and are converged to about 5%, except beside narrow peaks and in dips. Those at the Fermi level are averaged over about 0.1 eV, so beside a steep edge they take in its tail.", "The rest of the states lies in shells that aren't named, such as most elements' outer s, or in no orbital, as between the atoms. Most metals' empty p shells aren't projected on, so their neighbours' counts and shares take in part of that weight.", "These states are calculated without spin–orbit coupling, which would split Ta 5d."], "structure": {"cell": {"a": 8.983, "b": 6.353, "c": 8.983}, "sites": [["Ta", "2a", 0, 0, 0], ["Ta", "4c", 0.2506, 0, 0.2479], ["Mo", "2a", 0, 0, 0.4973], ["Mo", "2b", 0.5, 0, 0.4974], ["Mo", "2b", 0.5, 0, 0.9997], ["Mo", "4c", 0.2508, 0, 0.7492], ["Mo", "4d", 0, 0.2471, 0.7486], ["Mo", "4e", 0.5, 0.2471, 0.7486], ["Mo", "8f", 0.2528, 0.2486, 0.4986]], "relaxed_in": "r²SCAN", "starting_structure": "a calculated one from the Alexandria database"}, "values": {"filled_shells": {"Ta 5d": {"electrons_per_atom": 3.9, "centre_eV": -2.57, "lower_mark_eV": -4.5, "upper_mark_eV": -0.9}, "Mo 4d": {"electrons_per_atom": 5.2, "centre_eV": -2.71, "lower_mark_eV": -4.5, "upper_mark_eV": -1.0}}, "states_at_the_fermi_level_per_eV_per_atom": 0.51, "mean_states_per_eV_per_atom_in_ranges_from_the_fermi_level": {"−1.5 to 0 eV": 0.84, "−0.3 to 0 eV": 0.42, "0 to 0.3 eV": 0.58, "0 to 1.5 eV": 0.76}, "shares_at_the_fermi_level_percent": {"Mo 4d": 73, "Ta 5d": 11, "the rest": 16}, "states_at_the_fermi_level_per_eV_per_atom_of_its_element": {"Ta 5d": 0.29, "Mo 4d": 0.45}}, "ground_state": {"method": "r²SCAN", "program": "our DFT code", "energy_above_hull_meV_per_atom": 10, "magnetic_order": "none"}, "notes_on_the_results": {"notes": ["Within 1.5 eV of the Fermi level the density of states, per eV and atom and averaged over about 0.1 eV, is highest (1.69) at the lower end of that range. Within 1.5 eV of the Fermi level it is lowest (0.39) at −0.25 eV."]}, "run_times": {"this_property": ["Our DFT code, r²SCAN single point with density of states (16 atoms, 196 k-points, 1,352-point k-mesh for the density of states): 2.5 min on 16 vCPUs (AMD EPYC)."]}}